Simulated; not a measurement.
{"fragment": "Rh(CH3)(PF3)2", "formula": "RhP2CH3F6", "face": "RhAl(110)", "about": "Part of a network of reactions for the thermal atomic layer deposition of RhAl on itself. The slab was cut from the crystal at rev-vdW-DF2's lattice (a = 2.990 Å), and is 6.4 Å thick, with its lowest 50% of atoms held and Al and Rh outermost. In rev-vdW-DF2 it had the lowest surface energy of 8 endings of 5 low-index faces that aren't polar, each in its smallest cell, at chemical potentials midway between those of the film's equilibria with its two neighbouring solids. In rev-vdW-DF2's tests of this slab with Cl, CO and an adatom, a finer k-mesh than the energies' moved an energy of adsorption by up to 0.04 eV (2.3%), a wider cell (where the site was the same) by 0.009 eV (0.5%), and more held layers by 0.06 eV (3.7%), where the percentages are of those energies' mean size.", "method": "Plane-wave PAW DFT. rev-vdW-DF2 made the structures and vibrations, from starts that learned potentials proposed, and r²SCAN+rVV10, optB88-vdW and RPBE are single points on those structures. optB88-vdW is close kin to rev-vdW-DF2, so their agreement shows little, and RPBE has no dispersion, so it binds large fragments too weakly. A star marks what is adsorbed. Each fragment is alone in its cell on a clean face, where a film that grows is crowded and rough. Energies are electronic, with no zero-point energy unless they say so. The slab is Al56Rh56, with its lowest 56 atoms held, in a cell of 1.77 nm² by 25 Å, with a dipole correction. Its k-mesh is 2×2 shifted for structures and 2×2 shifted for energies, which are extrapolated from a Gaussian smearing of 0.2 eV. Each energy had a search for lower electronic states. rev-vdW-DF2's also tested for a magnet, and the other methods have spin only where it found one. Free molecules and solids were relaxed in rev-vdW-DF2 too, in cells and meshes of their own, and each method has one cutoff for them and the slab. Atoms count as bonded within 1.22 times the sum of their covalent radii plus 0.1 Å, and hollows of different stacking aren't told apart. Wavenumbers are with the slab held still, so by the reduced mass the stretch of a bond to one of its atoms is too low, by up to about half where that atom is much the lighter.", "search": "The learned potential PET-MAD relaxed 112 starts, which were made by docking it at random sites. It then tried 96 changes to the lowest. Another learned potential relaxed 144 more starts. DFT relaxed 4 of the proposed structures.", "known_errors": ["Against 9 binding energies of H, O and small molecules on Ru, Rh and Ir, derived from measurements, the mean absolute error was 0.33 eV (29% of the mean size) in rev-vdW-DF2, 0.49 (43%) in r²SCAN+rVV10, 0.33 (29%) in optB88-vdW and 0.29 (25%) in RPBE. In rev-vdW-DF2, all of them were too strong. RPBE's error is mostly that of NH₃ and two alkanes, which it binds too weakly or not at all. In rev-vdW-DF2, 7 differences between them of over 0.2 eV (0.61 on average) were 25% off, and 100% had the right sign. So rev-vdW-DF2 missed our pass mark (0.2 eV and 25%, with differences under 50% off and 85% right in sign). Trends between faces are barely tested. No measured case had a halogen, a precursor or a large ligand, or was on Mo or a compound.", "In all 26 whole reactions that were checked against tabulated enthalpies (of metal halides, carbonyls and RuO₄), all four methods put the way from the gaseous precursor to the film too far uphill, by a mean 1.6 to 1.9 eV a molecule (47% to 57% of the mean size). Their spread doesn't show this error, and how it's shared among the steps is unknown.", "A random 75 early fragments were searched again, about three times as hard and from another seed. In rev-vdW-DF2 that found a state over 0.1 eV lower (3% of a mean formation energy) in 6 of them, by at most 0.8 eV. The larger ones among them had had about 50 to 65 starts on PET-MAD, where later ones have 112."], "first_starts_that_became_something_else_on_PET-MAD": {"Rh(CH3)(PF2)(PF3)* + F*": 43, "Rh(CH3)(PF2)2* + 2 F*": 7, "Rh(CH3)(PF2)2F* + F*": 4, "Rh(CH3)(PF)(PF3)* + 2 F*": 4, "others": 18}, "formation_energy_eV": {"reaction": "Rh(solid) + CH4(g) + 6 HF(g) + 2 PH3(g) → Rh(CH3)(PF3)2* + 6.5 H2(g)", "rev-vdW-DF2": -4.22, "r²SCAN+rVV10": -4.85, "optB88-vdW": -4.59, "RPBE": -2.13, "range": "2.72 eV, 69% of their mean size (0.63 eV without RPBE)", "signs": "agree"}, "in_rev-vdW-DF2": {"bonded": "Rh to 2 Al and 2 Rh", "bonds_to_the_slab_Å": {"Rh1–Al(s)": [2.49, 2.53], "Rh1–Rh(s)": [2.82, 2.98]}, "own_bonds_Å": {"Rh1–C2": 2.2, "Rh1–P7": 2.2, "F6–P7": 1.59, "P7–F8": 1.59, "P7–F9": 1.59, "Rh1–P11": 2.19, "F10–P11": 1.59, "P11–F12": 1.58, "P11–F13": 1.58}, "bader_charge_e": -0.77, "bader_charges_e": {"Rh1": -0.62, "C2": -0.17, "F6": -0.81, "P7": 2.38, "F8": -0.82, "F9": -0.79, "F10": -0.82, "P11": 2.4, "F12": -0.79, "F13": -0.81}, "work_function_eV": {"clean": 5.02, "with_it": 5.21}, "d_band_centre_of_the_bonded_atoms_when_clean_eV": -1.62, "largest_move_of_a_slab_atom_Å": 0.12, "wavenumbers_cm-1": "18 34 37 49 51 62 68 94 106 132 149 167 191 197 219 226 266 274 320 331 365 371 418 481 493 734 746 775 778 788 799 804 818 1145 1404 1419 2947 3050 3057", "poses_and_their_eV_above_it_on_the_structures_mesh": [["Rh to 2 Al and 2 Rh", 0.0], ["Rh to 2 Al and 2 Rh; C to 1 Rh", 0.1]], "structure_Å": "Rh1 0.00 0.00 1.87; C2 1.27 1.32 3.09; H3 1.07 2.36 2.80; H4 2.31 1.05 2.84; H5 1.08 1.16 4.15; F6 2.48 -1.87 3.08; P7 0.91 -1.66 2.98; F8 0.46 -3.19 2.90; F9 0.68 -1.52 4.54; F10 -3.13 0.62 2.84; P11 -1.59 0.95 3.03; F12 -1.54 0.62 4.58; F13 -1.72 2.52 3.20; Al(s) 1.20 0.99 -0.08; Al(s) -1.38 -0.84 -0.08; Rh(s) -1.31 1.79 -0.11; Rh(s) 1.15 -1.67 -0.09"}, "run_times": ["a search for a fragment's poses with the learned potential PET-MAD (125 atoms): 868 s on 16 vCPUs (AMD EPYC).", "relaxations with a learned potential, and not DFT (125 atoms): 38 s on one shared H100.", "rev-vdW-DF2 relaxation of a slab, 5 runs (112 to 125 atoms): 67 to 364 s each on 16 vCPUs (AMD EPYC, Intel Xeon).", "rev-vdW-DF2 single point on a slab, with a search for lower electronic states, 3 runs (112 to 125 atoms): 44 to 496 s each on 16 vCPUs (AMD EPYC).", "r²SCAN+rVV10 single point on a slab, with a search for lower electronic states, 2 runs (112 to 125 atoms): 207 to 440 s each on 16 vCPUs (AMD EPYC, Intel Xeon).", "optB88-vdW single point on a slab, with a search for lower electronic states, 2 runs (112 to 125 atoms): 58 to 60 s each on 16 vCPUs (AMD EPYC).", "RPBE single point on a slab, with a search for lower electronic states, 2 runs (112 to 125 atoms): 45 to 81 s each on 16 vCPUs (AMD EPYC, Intel Xeon).", "rev-vdW-DF2 force constants of an adsorbate by finite differences in the DFT code, 3 runs (125 atoms): 964 to 1,308 s each on 16 vCPUs (AMD EPYC, Intel Xeon)."]}